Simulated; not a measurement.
{"formula": "Pu2TiF8", "space_group": "C2/m", "property": "magnetic ground state among collinear orders", "method": {"name": "r²SCAN+U (U = 1.4 eV on Ti)", "program": "dft", "known_error": "On oxides and halides with a U in our tests, it told rightly whether a magnet has a net moment or is an antiferromagnet in 158 of 184, missed measured ordered moments by 0.3 μB on average, and gave an order to 10 of 11 that really have none."}, "notes": ["The moments are spins alone, and a site's is that within a sphere whose radius is about 0.4 of its atom's shortest bond.", "The values with spin–orbit coupling rest on a further run, with no atom moved and the spins started along c. All the others leave it out. A small change in an actinide's spin doesn't show that the coupling matters little.", "A partly filled 5f shell has several states in r²SCAN, and a calculation can end in one that is up to 0.1 eV per atom above the lowest, with another gap and another ranking of the magnetic orders.", "The moments on plutonium are the spins alone, without the orbital moment, which opposes the spin and is usually as large or larger. The real moments on plutonium, and their order, may be quite different, or they may vanish. With five 5f electrons plutonium's real moment is about 1 μB at most, and with six it is zero, so a larger spin here doesn't mean a larger real moment.", "r²SCAN puts the filled 5f levels of plutonium too high and the empty ones too low, so the real gap may be much wider than r²SCAN's, as it was by 1.5 to 2 eV in our tests of three dioxides."], "caution": "Some of these results are doubtful; see the notes after them.", "values": {"magnetic_order": "antiferromagnetic", "kind_of_order_is_decided_in_this_method": true, "net_moment_μB_per_formula_unit": 0.0, "site_moments_μB": {"Pu": [4.55, -4.55], "Ti": [1.07, -1.07]}, "with_spin_orbit": {"sizes_of_spin_moments_μB": {"Pu": 4.37, "Ti": 1.1}}, "without_it_on_the_same_k_points": {"sizes_of_spin_moments_μB": {"Pu": 4.55, "Ti": 1.07}}, "list_of_orders": [{"order": "the ground state's order (spins opposed in all of the Pu–Ti pairs at 3.70 Å, none of the Pu–Pu pairs at 4.02 Å, all at 4.05 Å, all at 4.08 Å, none of the Pu–Ti pairs at 4.21 Å and all of the Pu–Pu pairs at 4.72 Å)", "energy_meV_per_magnetic_atom": -1.3}, {"order": "parallel spins", "energy_meV_per_magnetic_atom": 0}, {"order": "spins opposed in none of the Pu–Ti pairs at 3.70 Å, all of the Pu–Pu pairs at 4.02 Å, all at 4.05 Å, half at 4.08 Å, 1/3 of the Pu–Ti pairs at 4.21 Å and none of the Pu–Pu pairs at 4.72 Å", "energy_meV_per_magnetic_atom": 0.4}, {"order": "Pu opposed to Ti (spins opposed in all of the Pu–Ti pairs at 3.70 Å, none of the Pu–Pu pairs at 4.02 Å, none at 4.05 Å, none at 4.08 Å, all of the Pu–Ti pairs at 4.21 Å and none of the Pu–Pu pairs at 4.72 Å)", "energy_meV_per_magnetic_atom": 41}, {"order": "spins opposed in none of the Pu–Ti pairs at 3.70 Å, none of the Pu–Pu pairs at 4.02 Å, all at 4.05 Å, all at 4.08 Å, all of the Pu–Ti pairs at 4.21 Å and all of the Pu–Pu pairs at 4.72 Å", "energy_meV_per_magnetic_atom": 52}]}, "structure": {"cell": {"a": 10.099, "b": 7.428, "c": 4.715, "beta": 108.85}, "sites": [["Pu", "4i", 0.3289, 0, 0.6337], ["Ti", "2a", 0, 0, 0], ["F", "4i", 0.1309, 0, 0.7712], ["F", "4i", 0.4174, 0, 0.1937], ["F", "8j", 0.143, 0.1865, 0.2723]], "relaxed_in": "r²SCAN+U (U = 1.4 eV on Ti)", "starting_structure": "a calculated one from the Alexandria database"}, "ground_state": {"method": "r²SCAN+U", "program": "dft", "energy_above_hull_meV_per_atom": 95}, "notes_on_the_results": {"notes": ["By their coarse meshes of k-points, the list's energies can be several meV off.", "Spins are opposed in all of the Pu–Ti pairs at 3.68 Å and in none of the Pu–Pu pairs at 4.02 Å. The spins form (001) layers 1.2 to 1.6 Å apart, three up and three down. The pairs that F bridges at over 140° are Pu–F–Ti at 4.22 Å (141 to 164°), all parallel; and Pu–F–Pu at 4.71 Å (141°), all opposed.", "This is the lowest state found from 14 collinear starts. The list's distances and energies, per Pu or Ti atom, are from rougher runs with fewer k-points, on the structure relaxed from parallel spins. With the two compared states relaxed and with the full k-points, this state lies 1.7 meV per Pu or Ti atom below parallel spins. The list leaves out further states, from +0.4 up.", "The electrons with a U may settle in several states, and this is the lowest that a search found in this cell."]}}